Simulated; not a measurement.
{"formula": "LaCoAg", "space_group": "Pmma", "property": "relaxed structure and formation energy", "method": {"name": "r²SCAN", "program": "dft", "known_error": "On magnetic metals in our tests, it missed measured formation enthalpies by 0.08 eV per atom and volumes by 2% on average. Its competing phases and elements may have used any of our builds. Put on one zero, their energies agreed within 0.13 meV per atom in nine of ten, but about one magnetic run in fifty ended in another state."}, "notes": ["A learned potential took the relaxation's first steps, and DFT finished it. No distortion of lower symmetry was looked for, except any that an order of spins or orbitals brings, so the crystal may be unstable against one.", "The hull is built from a list of measured and predicted phases of these elements, in the same method. Most of those were relaxed by a learned potential and then loosely by DFT, which in a few left the potential's cell as it was.", "In our tests the cohesive energies of 22 transition metals missed by 0.4 eV per atom on average, and a compound carries its elements' errors in proportion.", "The states at the Fermi level are averaged over about 0.1 eV.", "The formation energy is relative to double hcp La, ferromagnetic fcc Co (lower in r²SCAN than its usual form) and fcc Ag.", "Our list of phases has no other structure of this formula, so none was compared.", "r²SCAN puts the magnetic metals Cr, Fe and Co too low in energy beside many of their compounds, so one that has been made can seem unstable, most of all where that element is among its competing phases. In our tests, the formation energies of CoSb, Co₂P, Zr₂Co, HfCo₂, FeGe, FeSi and Cr₃Si lay about 0.1 to 0.2 eV per atom above measured ones, but those of Pt's alloys with Cr or Fe (CrPt₃, FePt, FePt₃ and Fe₃Pt) lay about as far below.", "r²SCAN can give a metal moments that are too large, or that the real one lacks, and can choose the wrong order."], "structure": {"cell": {"a": 4.217, "b": 4.087, "c": 7.941}, "sites": [["La", "2e", 0.25, 0, 0.2137], ["Co", "2f", 0.25, 0.5, 0.9439], ["Ag", "2f", 0.25, 0.5, 0.6081]], "relaxed_in": "r²SCAN", "before_relaxation": {"source": "a calculated one from the Alexandria database", "space_group": "Cmcm", "cell": {"a": 3.951, "b": 16.934, "c": 3.922}, "sites": [["La", "4c", 0, 0.1006, 0.25], ["Co", "4c", 0, 0.4663, 0.25], ["Ag", "4c", 0, 0.2929, 0.25]]}}, "values": {"formation_energy_eV_per_atom": -0.097, "energy_above_hull_meV_per_atom": 82, "cohesive_energy_eV_per_atom": 3.94, "band_gap_eV": 0.0, "states_at_fermi_level_per_eV_per_atom": 0.55, "unenhanced_sommerfeld_coefficient_mJ_per_K2_per_mol_of_atoms": 1.28, "density_g_per_cm3": 7.42, "volume_Å3_per_atom": 22.82, "magnetic_order": "antiferromagnetic", "kind_of_order_is_decided_in_this_method": true, "net_moment_μB_per_formula_unit": 0.0, "dimensions_of_bonding": 3, "is_polar": false, "nearest_neighbours_Å": {"Co–Co": 2.29, "Co–Ag": 2.67, "La–Co": 2.96}, "neighbours": {"La": "6 Co (2 at 2.96 and 4 at 3.19 Å) and 6 Ag (4 at 3.26 and 2 at 3.74 Å)", "Co": "2 Co at 2.29 Å (134° apart), 1 Ag at 2.67 Å and 6 La (2 at 2.96 and 4 at 3.19 Å)", "Ag": "1 Co at 2.67 Å, 2 Ag at 2.72 Å and 6 La (4 at 3.26 and 2 at 3.74 Å)"}, "shortest_distances_of_other_pairs_Å": {"La–La": 4.0}, "lowest_mixture_of_other_formulas": [{"formula": "LaAg", "space_group": "Pnma", "share_of_atoms": 0.667, "formation_energy_eV_per_atom": -0.268, "structure_is_by_analogy": true}, {"formula": "Co", "share_of_atoms": 0.333}], "energy_above_that_mixture_meV_per_atom": 82}, "notes_on_the_results": {"notes": ["The crystal's relaxation began in space group Cmcm with 6 atoms in the primitive cell, and didn't keep that symmetry."]}, "run_times": {"relaxation_and_ground_state": ["The learned potential PET-OMat, first guess at the structure, which DFT may not use (6 atoms): 11 s on 4 vCPUs (AMD EPYC).", "r²SCAN single point, 12 runs (6 atoms): from 11 s (64 k-points, spin-polarised) to 50 s (672 k-points, spin-polarised) on 4 vCPUs (AMD EPYC), summing to 4.7 min.", "r²SCAN single point, 16 runs (12 atoms, spin-polarised, light settings): from 12 s (180 k-points) to 43 s (192 k-points) on 16 vCPUs (AMD EPYC), summing to 5.8 min.", "r²SCAN relaxation, 10 runs (spin-polarised): from 17 s (6 atoms, 320 k-points, 5 steps) to 94 s (12 atoms, 150 k-points, 11 steps) on 16 vCPUs, summing to 6.8 min.", "r²SCAN single point (12 atoms, 192 k-points, spin-polarised, light settings): 90 s on 16 vCPUs (AMD EPYC).", "r²SCAN single point with band energies (12 atoms, 336 k-points, bands at 261 k-points, spin-polarised): 50 s on 16 vCPUs (AMD EPYC).", "Together these used 4.3 vCPU-hours."]}}